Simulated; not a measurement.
{"formula": "CsCaInO3", "space_group": "Cmcm", "property": "spin–orbit splittings at the band edges", "method": {"name": "r²SCAN with spin–orbit coupling", "program": "dft", "known_error": "In our tests on 11 semiconductors with no atom heavier than tellurium, r²SCAN's split-off energies were typically 5% under the measured ones (in Carrier and Wei, arXiv:cond-mat/0403409), while its gaps are usually too narrow, and its spin splittings have had only one test against measurement (Sakano et al., arXiv:1205.3005)."}, "notes": ["The bands, and so the gap, were made self-consistent with spin–orbit coupling, with no atom moved.", "The crystal has an inversion, which with time reversal keeps every level twofold, so no band's spins are split.", "The remaining notes are on the crystal's structure and ground state.", "The gap in r²SCAN is typically 20 to 30% too narrow, by our tests."], "structure": {"cell": {"a": 6.051, "b": 11.569, "c": 6.027}, "sites": [["Cs", "4c", 0, 0.2468, 0.25], ["Ca", "4c", 0, 0.9266, 0.25], ["In", "4c", 0, 0.5606, 0.25], ["O", "4c", 0, 0.737, 0.25], ["O", "8e", 0.2635, 0, 0]], "relaxed_in": "r²SCAN", "starting_structure": "a calculated one from the Alexandria database"}, "values": {"r²SCAN_gap_without_the_coupling_eV": 2.75, "r²SCAN_gap_with_the_coupling_eV": 2.7, "valence_top_at": "Γ", "conduction_bottom_at": "Γ", "valence_spin_splitting_meV": 0, "valence_spin_splitting_coefficient_α_eV_Å": 0, "conduction_spin_splitting_meV": 0, "conduction_spin_splitting_coefficient_α_eV_Å": 0}, "ground_state": {"method": "r²SCAN", "program": "dft", "energy_above_hull_meV_per_atom": 2, "magnetic_order": "none"}, "notes_on_the_results": {"notes": ["Without the coupling, neither edge is a threefold level that lies clear of the other bands, so no split-off energy is given."]}, "run_times": {"this_property": ["r²SCAN+SOC single point with band energies (12 atoms, 48 k-points, with a search for the band edges over many further k-points): 18 s on 16 vCPUs (Intel Xeon)."]}}